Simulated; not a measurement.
{"formula": "KI", "space_group": "Pm-3m", "property": "large polarons", "method": {"name": "r²SCAN+rVV10, by Fröhlich's model and Feynman's solution of it, from the band masses, the Born charges and the vibrations at Γ, with the response to a field in r²SCAN", "program": "dft", "known_error": "In our tests on six simple semiconductors and halides, the electrons' coupling lay within 20% of the value that follows from measurements in five (listed by Devreese, arXiv:cond-mat/0004497) and was half of it in CuCl (whose measured phonon we took from memory), and holes, edges of d or f bands and compounds of Pb, Bi or Po weren't tested."}, "notes": ["Spin–orbit coupling is left out. Where an edge is made of the levels of I, other than s levels, it can change that carrier's mass severalfold, and the other values change with the mass.", "Masses are in electron masses, at the polar phonons' energy from each band edge, and α is the Fröhlich coupling. The model leaves out short-range forces, which can trap a carrier whatever its α.", "The remaining notes are on the crystal's structure and ground state.", "A real form can lie above another if it is made at high pressure or temperature. DFT can also misrank two forms, as r²SCAN puts rutile above anatase, and hcp Co above bcc.", "The gap of a halide in r²SCAN+rVV10 is typically 25 to 35% too narrow, by our tests."], "structure": {"cell": {"a": 4.238}, "sites": [["K", "1a", 0, 0, 0], ["I", "1b", 0.5, 0.5, 0.5]], "relaxed_in": "r²SCAN+rVV10", "starting_structure": "a calculated one from the Materials Project"}, "values": {"electron_frohlich_coupling": 2.93, "electron_polaron_binding_meV": 50, "electron_polaron_mass_m_e": 0.54, "hole_frohlich_coupling": 5.56, "hole_polaron_binding_meV": null, "hole_polaron_mass_m_e": null, "mean_longitudinal_polar_phonon_meV": 16}, "ground_state": {"method": "r²SCAN+rVV10", "program": "dft", "energy_above_hull_meV_per_atom": 41, "magnetic_order": "none"}, "notes_on_the_results": {"notes": ["ε∞ is 3.13 and ε₀ is 7.53, and 1/ε∞ − 1/ε₀, as a mean over directions, is 0.187. The longitudinal polar modes that screen most lie at about 16 meV.", "Electrons, at Γ: the conductivity mass is 0.30, and α uses ⟨√m⟩² = 0.30. Summed over the polar modes, α is 2.93, and with a mean phonon of 16 meV the length √(ħ/2mω) is 28.1 Å. The polaron is bound by 49.9 meV, and its mass is 0.54.", "Holes, at M: the conductivity mass is 0.80, and α uses ⟨√m⟩² = 1.1. Summed over the polar modes, α is 5.56, and with a mean phonon of 16 meV the length √(ħ/2mω) is 14.8 Å. The polaron is bound by 101 meV, and its mass is 18. With the band's anisotropy, the coupling is taken to add to the polaron's mass as α = 7.54 would in a round band. By direction and band, the masses run from about 0.34 to 2.5 or more, so one mass stands for them only roughly. The polaron's binding and mass count as no value, since so strongly coupled a carrier may well trap itself and hop, which a large polaron's model doesn't describe.", "The remaining notes are on the crystal's structure and ground state.", "The crystal lies 41 meV per atom above another structure of this formula, a measured one (COD 9008654) in space group Fm-3m."]}, "run_times": {"this_property": ["r²SCAN+rVV10 finite-difference Γ-point phonons with their ground state (2 atoms, 108 k-points): 10 s on 4 vCPUs (Intel Xeon).", "r²SCAN DFPT permittivity and Born charges with their ground state (2 atoms, 108 k-points, further k-points of its own for the field's response): 10 s on 4 vCPUs (Intel Xeon).", "r²SCAN+rVV10 single point with band energies, 2 runs (2 atoms, 108 k-points, bands at 49 k-points): 4 s each on 4 vCPUs (Intel Xeon).", "Together these used 1.9 vCPU-minutes."]}}